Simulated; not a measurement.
{"formula": "SrCaLa", "space_group": "P4/nmm", "property": "magnetic ground state among collinear orders", "method": {"name": "r²SCAN", "program": "dft", "known_error": "On metals with no moment on V to Ni or in an f shell in our tests, it told rightly whether a magnet has a net moment or is an antiferromagnet in 4 of 7, gave moments to 7 of 18 that have no magnetic order, and made weak magnets' moments several times too large. Its competing phases and elements may have used any of our builds. Put on one zero, their energies agreed within 0.13 meV per atom in nine of ten, but about one magnetic run in fifty ended in another state."}, "notes": ["The moments are spins alone, and a site's is that within a sphere whose radius is about 0.4 of its atom's shortest bond.", "r²SCAN can give a metal moments that are too large, or that the real one lacks, and can choose the wrong order."], "caution": "Some of these results are doubtful; see the notes after them.", "values": {"magnetic_order": "antiferromagnetic", "kind_of_order_is_decided_in_this_method": true, "net_moment_μB_per_formula_unit": 0.0, "site_moments_μB": {"Ca": [0.06, -0.06], "La": [0.05, -0.05]}}, "structure": {"origin_choice": 2, "cell": {"a": 3.977, "c": 17.357}, "sites": [["Sr", "2c", 0.25, 0.25, 0.0956], ["Ca", "2c", 0.25, 0.25, 0.7271], ["La", "2c", 0.25, 0.25, 0.4301]], "relaxed_in": "r²SCAN", "starting_structure": "a calculated one from the Alexandria database"}, "ground_state": {"method": "r²SCAN", "program": "dft", "energy_above_hull_meV_per_atom": 34}, "notes_on_the_results": {"notes": ["By their coarse meshes of k-points, the list's energies can be several meV off.", "Spins are opposed in half of the La–La pairs at 3.72 Å and in half at 3.98 Å. The spins form (100) layers 2.0 Å apart, two up and two down.", "This is the lowest state found from seven collinear starts. The list's distances and energies, per La, are from rougher runs with fewer k-points, on the structure relaxed from parallel spins. With the two compared states relaxed and with the full k-points, this state lies 25 meV per La below parallel spins.", "In its magnetic order, a distortion strains the crystal by up to 0.2%, which is averaged out in the structure that is given."]}}